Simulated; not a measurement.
{"reaction": "MoO2Cl2(NMe3) → MoO2Cl2 + NMe3", "what": "Loss of NMe3 from dichlorodioxo(trimethylamine)molybdenum as a neutral molecule, in the gas", "ligands": {"NMe3": "trimethylamine"}, "about": "Each species is calculated as one uncharged molecule in vacuum, in its lowest form found, whatever its form in a real solid, liquid or vapour. Molecules are chosen to fill series, and some have never been made.", "series": ["Loss of L from MoO2Cl2L as a neutral molecule, in the gas"], "method": {"program": "The DFT code, in Gaussian basis sets, with all electrons and scalar relativity (X2C).", "structures": "Shapes, conformers and spins were searched with the learned potential OrbMol-v2. The lowest few of each spin were then relaxed in PBE0-D3(BJ), which also gave the harmonic vibrations. That used x2c-TZVPPall on C and H, and the energies' basis on other atoms.", "energies": "Single points on those structures, each with a search for lower electronic states, in x2c-TZVPPall (quadruple zeta from K on) with added diffuse functions, and with no counterpoise correction. Open shells are unrestricted, and so is a singlet where that lowers it. Each species has the spin that is lowest in ωB97M-V, which is the main method. ωB97M(2) is a double hybrid.", "CCSD(T)": "On restricted Hartree–Fock orbitals, in x2c-TZVPPall, plus MP2's change on going to x2c-QZVPPall with added diffuse functions. Hf to Hg instead have cc-pwCVTZ-PP and cc-pwCVQZ-PP, with core potentials. The valence is correlated, with any shells just under it, and the rest is frozen. It isn't extrapolated to a complete basis.", "thermal_terms": "An ideal gas at 1 bar, of rigid rotors with PBE0-D3(BJ)'s unscaled harmonic vibrations. The entropy of modes under about 100 cm⁻¹ is damped by Grimme's formula. Only one conformer counts, so entropies and free energies of floppy molecules are rough. All the methods share these terms, and the spin–orbit shift.", "charges_and_bond_orders": "Intrinsic charges and spin populations come from the DFT code's own form of intrinsic atomic orbitals, and bond orders are Wiberg–Mayer indices in similar orbitals.", "spin_orbit_coupling": "Its shift is that of self-consistent two-component PBE0, in a triple-zeta basis with spin–orbit core potentials on heavy atoms. A light degenerate radical has its first-order lowering instead, and a free F, Cl or Br atom has its hydride's shift plus that lowering (an atom's from the DFT code's built-in PBE atom)."}, "check_against_measurements": "On 25 measured binding enthalpies of neutral ligands (mostly CO on transition metals, and amines and ethers on group 13), ωB97M-V is off by a mean of 13 kJ/mol (12%), and misses the marks that were set beforehand. Its changes between like molecules are 52% off, and 23 of the 27 clear ones have the right sign. The other methods' mean errors are PBE0-D3(BJ) 14% (a miss), r²SCAN-D4 17% (a miss), ωB97M(2) 27% (a miss), CCSD(T) 9.9% on 18. CCSD(T)'s leaves out 2 cases with a free Cu atom or opposed spins, withheld by a rule made after this check showed that such values can be far off.", "check_of_the_search": "Of 139 random reactions that were searched again, with 2.5 times the effort and other random starts, 0 of 263 species and 2 of 32 saddles came out over 4 kJ/mol lower. The largest fall in a barrier was 41 kJ/mol (13%). The reaction enthalpies moved by a mean of 0.1 kJ/mol (0.04%). That leaves out 1 whose repeat hadn't ended.", "products_less_reactants": {"enthalpy_at_298_K_kJ_per_mol": {"ωB97M-V": 85.2, "PBE0-D3(BJ)": 81.5, "r²SCAN-D4": 82.1, "ωB97M(2)": 92.2, "CCSD(T)": 96.7}, "agreement": "The 5 values agree on its sign. They span 15 kJ/mol, or 18% of ωB97M-V's.", "its_parts_kJ_per_mol": {"ωB97M-V electronic energy": 95.2, "spin–orbit shift": 0.0, "PBE0-D3(BJ) zero-point energy": -10.9, "heating to 298 K": 1.0}, "PBE0-D3(BJ)_entropy_at_298_K_J_per_mol_K": 178, "ωB97M-V_Gibbs_energy_at_1_bar_kJ_per_mol": {"298 K": 32, "500 K": -4, "700 K": -40}, "D3(BJ)_dispersion's_part_of_PBE0's_value_kJ_per_mol": 26.0}, "the_broken_bond_in_PBE0-D3(BJ)": {"ligand": "NMe3", "distances_Å": {"Mo–N": 2.369}, "bond_order": 0.31, "relaxed_force_constant_N_per_m": 80, "ligand's_intrinsic_charge_e": 0.23, "ligand's_Bader_charge_e": 0.18, "electronic_energy_to_part_the_unrelaxed_fragments_kJ_per_mol": 157, "their_relaxation_afterwards_kJ_per_mol": {"the rest": -59, "the ligand": -6}}, "ceilings_on_the_rate": {"method": "A rough ceiling, as no path was searched: the equilibrium constant, times the rate at which the two products would rejoin if every collision of hard spheres 5 Å across did so, and at most kT/h. A barrier to rejoining, a change of spin or the need to line up makes the real rate lower, perhaps by powers of ten. It's the forward rate alone, in the high-pressure limit, so a small molecule at a reactor's pressure can be far slower, and a surface far faster. The rates aren't checked against measurements, and an error of 10 kJ/mol changes one 8-fold at 300 °C. The methods share their entropies, whose error can be tenfold too, and isn't in the spread.", "200 °C": {"log10_of_the_rate_per_s": {"ωB97M-V": 9.7, "PBE0-D3(BJ)": 10.1, "r²SCAN-D4": 10.1, "ωB97M(2)": 8.9, "CCSD(T)": 8.4}, "spread_across_methods_in_powers_of_ten": 1.7, "in_ωB97M-V": {"set_by": "the products' parting", "ΔH_kJ_per_mol": 83, "log10_of_the_prefactor_of_exp(−ΔH/RT)_per_s": 18.8}}, "300 °C": {"log10_of_the_rate_per_s": {"ωB97M-V": 11.3, "PBE0-D3(BJ)": 11.6, "r²SCAN-D4": 11.6, "ωB97M(2)": 10.7, "CCSD(T)": 10.3}, "spread_across_methods_in_powers_of_ten": 1.4, "in_ωB97M-V": {"set_by": "the products' parting", "ΔH_kJ_per_mol": 81, "log10_of_the_prefactor_of_exp(−ΔH/RT)_per_s": 18.7}}, "400 °C": {"log10_of_the_rate_per_s": {"ωB97M-V": 12.4, "PBE0-D3(BJ)": 12.7, "r²SCAN-D4": 12.7, "ωB97M(2)": 11.9, "CCSD(T)": 11.5}, "spread_across_methods_in_powers_of_ten": 1.2, "in_ωB97M-V": {"set_by": "the products' parting", "ΔH_kJ_per_mol": 80, "log10_of_the_prefactor_of_exp(−ΔH/RT)_per_s": 18.6}}}, "species": [{"species": "MoO2Cl2(NMe3)", "name": "dichlorodioxo(trimethylamine)molybdenum", "formula": "C3H9Cl2MoNO2", "spin": "singlet", "starts_relaxed": {"by the learned potential": 40, "by DFT, until clearly higher": 2}, "in_PBE0-D3(BJ)": {"bonds_to_the_centre": [{"ligand": "O", "count": 2, "distances_Å": {"Mo–O": 1.673}, "bond_order": 1.82, "relaxed_force_constant_N_per_m": 814, "ligand's_intrinsic_charge_e": -0.51}, {"ligand": "Cl", "count": 1, "distances_Å": {"Mo–Cl": 2.326}, "bond_order": 0.69, "relaxed_force_constant_N_per_m": 190, "ligand's_intrinsic_charge_e": -0.43}, {"ligand": "Cl", "count": 1, "distances_Å": {"Mo–Cl": 2.284}, "bond_order": 0.79, "relaxed_force_constant_N_per_m": 235, "ligand's_intrinsic_charge_e": -0.36}, {"ligand": "NMe3", "count": 1, "distances_Å": {"Mo–N": 2.369}, "bond_order": 0.31, "relaxed_force_constant_N_per_m": 80, "ligand's_intrinsic_charge_e": 0.23}], "angles_degrees": {"Cl–Mo–Cl": [91], "Cl–Mo–N": [81, 171], "Cl–Mo–O": [102, 122], "N–Mo–O": [82], "O–Mo–O": [110]}, "centre's_charge_e": {"intrinsic": 1.58, "Bader": 2.52}, "dipole_moment_D": 5.63, "highest_filled_level_eV": -8.56, "orbital_gap_eV": 5.28, "zero_point_energy_kJ_per_mol": 351.5, "entropy_at_298_K_J_per_mol_K": 448, "strongest_harmonic_infrared_bands_[cm⁻¹,km/mol]": [[390, 160], [857, 42], [1003, 161], [1041, 147], [3041, 125]], "atoms_Å": "Mo 0.000 0.000 0.000; O 1.277 -0.649 0.864; O -0.061 -0.667 -1.533; Cl -0.831 2.126 0.447; Cl -1.811 -0.949 1.018; C 1.229 2.122 -2.079; N 1.728 1.295 -0.975; C 2.400 2.139 0.019; C 2.705 0.335 -1.513; H 0.525 2.858 -1.698; H 0.726 1.485 -2.805; H 2.064 2.636 -2.566; H 1.701 2.875 0.409; H 3.249 2.653 -0.442; H 2.758 1.514 0.836; H 3.534 0.876 -1.980; H 3.085 -0.286 -0.705; H 2.221 -0.299 -2.253"}}, {"species": "MoO2Cl2", "name": "dichlorodioxomolybdenum", "formula": "Cl2MoO2", "spin": "singlet", "starts_relaxed": {"by the learned potential": 16, "by DFT, until clearly higher": 3}, "in_PBE0-D3(BJ)": {"bonds_to_the_centre": [{"ligand": "O", "count": 2, "distances_Å": {"Mo–O": 1.66}, "bond_order": 1.88, "relaxed_force_constant_N_per_m": 878, "ligand's_intrinsic_charge_e": -0.46}, {"ligand": "Cl", "count": 2, "distances_Å": {"Mo–Cl": 2.246}, "bond_order": 0.85, "relaxed_force_constant_N_per_m": 282, "ligand's_intrinsic_charge_e": -0.33}], "angles_degrees": {"Cl–Mo–Cl": [111], "Cl–Mo–O": [110], "O–Mo–O": [107]}, "centre's_charge_e": {"intrinsic": 1.57, "Bader": 2.49}, "dipole_moment_D": 1.17, "highest_filled_level_eV": -9.98, "orbital_gap_eV": 6.18, "zero_point_energy_kJ_per_mol": 24.6, "entropy_at_298_K_J_per_mol_K": 338, "strongest_harmonic_infrared_bands_[cm⁻¹,km/mol]": [[243, 3], [447, 30], [462, 118], [1036, 182], [1073, 121]], "atoms_Å": "Mo 0.000 0.000 0.000; O -0.266 -1.165 -1.152; O -1.480 0.655 0.369; Cl 0.886 -0.942 1.836; Cl 1.343 1.594 -0.836"}}, {"species": "NMe3", "name": "trimethylamine", "formula": "C3H9N", "smiles": "CN(C)C", "spin": "singlet"}], "run_times": ["search over shapes, conformers and spins, with the learned potential OrbMol-v2, 3 runs (5 to 18 atoms): 15 to 113 s each on 4 vCPUs (AMD EPYC).", "PBE0-D3(BJ) relaxations and vibrations, in the DFT code (18 atoms): 219 s on 8 vCPUs (AMD EPYC).", "single points in four functionals, with PBE0's charges and bond orders, in the DFT code (18 atoms): 147 s on 8 vCPUs (AMD EPYC).", "PBE0-D3(BJ) relaxations and vibrations, in the DFT code, 2 runs (5 to 13 atoms): 19 to 180 s each on 4 vCPUs (AMD EPYC).", "single points in four functionals, with PBE0's charges and bond orders, in the DFT code, 2 runs (5 to 13 atoms): 33 to 40 s each on 4 vCPUs (AMD EPYC).", "PBE0 single points without and with spin–orbit coupling, in the DFT code (18 atoms): 14 s on 8 vCPUs (AMD EPYC).", "CCSD(T) in a triple-zeta basis, and MP2 in a quadruple-zeta one, in the DFT code (18 atoms): 342 s on 32 vCPUs (AMD EPYC).", "PBE0 single points without and with spin–orbit coupling, in the DFT code, 2 runs (5 to 13 atoms): 5 to 7 s each on 4 vCPUs (AMD EPYC).", "CCSD(T) in a triple-zeta basis, and MP2 in a quadruple-zeta one, in the DFT code, 2 runs (5 to 13 atoms): 22 to 23 s each on 8 vCPUs (AMD EPYC).", "PBE0-D3(BJ) single points of the two unrelaxed fragments, in the DFT code (5 atoms): 7 s on 8 vCPUs (AMD EPYC)."]}